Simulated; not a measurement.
{"formula": "NiCuSb2", "space_group": "P-3m1", "property": "electron–phonon coupling and superconductivity", "method": {"name": "Harmonic phonons and their coupling to the electrons by linear response in PBEsol, with spin–orbit coupling, and then the isotropic Eliashberg equations, with an assumed μ* of 0.13, the conventional value (arXiv:cond-mat/9604124), which we take at the phonons' root mean square energy", "program": "dft", "known_error": "In our tests on 11 heavy superconductors it gave 0.4 to 3.4 times the measured transition temperatures, and typically 0.8 times."}, "notes": ["The mesh of phonons stands for a supercell 12 Å wide. The electrons' smearing of 0.4 eV, with which the phonons were calculated, can hide a weak charge-density wave. For the sums over the Fermi surface, the phonons and their coupling were interpolated onto a much denser mesh.", "With an eighth of the points on the mesh for the Fermi surface, λ comes out within 1%. The full mesh's density of states is within 3% of the converged one. The phonons' own mesh wasn't refined. At q = (0.5, 0, 0) and q = (0.5, 0, 0.5) in the reciprocal axes of the cell that is given, where a distortion would double the primitive cell, the phonons are merely interpolated, so an instability there could be missed.", "A transition temperature of zero means that none was found down to 0.1 K.", "It's in PBEsol since we don't run r²SCAN's linear response with spin–orbit coupling."], "caution": "Some of these results are doubtful; see the notes after them.", "values": {"electron_phonon_coupling_lambda": 0.29, "lambda_by_the_element_that_moves": {"Ni": 0.05, "Cu": 0.07, "Sb": 0.17}, "three_lowest_branches_share_of_lambda_percent": 41, "most_strongly_coupled_share_of_the_zone_that_gives_half_of_lambda_percent": 40, "superconducting_temperature_K": 0.0, "superconducting_temperature_at_other_mu_star_K": {"0.10": 0, "0.16": 0}, "superconducting_temperature_anisotropic_K": 0.0, "sommerfeld_coefficient_with_phonon_enhancement_mJ_per_K2_per_mol_of_formula_units": 4.5, "states_of_both_spins_at_fermi_level_per_eV_per_atom": 0.37, "plasma_energy_eV": 6.2, "root_mean_square_fermi_speed_1e6_m_per_s": 0.85, "coupling_weighted_logarithmic_mean_phonon_energy_meV": 13, "coupling_weighted_root_mean_square_phonon_energy_meV": 15, "lambda_times_mean_square_phonon_energy_meV2": 67, "phonon_energy_below_which_half_of_lambda_lies_meV": 14, "highest_phonon_energy_meV": 31}, "structure": {"cell": {"a": 4.064, "c": 5.109}, "sites": [["Ni", "1a", 0, 0, 0], ["Cu", "1b", 0, 0, 0.5], ["Sb", "2d", "1/3", "2/3", 0.2255]], "relaxed_in": "r²SCAN", "starting_structure": "a measured one from the Crystallography Open Database"}, "ground_state": {"method": "r²SCAN", "program": "dft", "energy_above_hull_meV_per_atom": 14, "magnetic_order": "none"}, "notes_on_the_results": {"notes": ["The values aren't for the structure given, but for the one to which it relaxes again in PBEsol without spin–orbit coupling, where its volume is 2.2% smaller."]}, "run_times": {"this_property": ["PBEsol single point (4 atoms, 144 k-points): 4 s on 4 vCPUs (AMD EPYC).", "PBEsol relaxation (4 atoms, 486 k-points, 6 steps): 10 s on 4 vCPUs (AMD EPYC).", "PBEsol relaxation (4 atoms, 3,757 k-points, 5 steps): 12 s on 16 vCPUs (AMD EPYC).", "PBEsol+SOC DFPT electron–phonon coupling with its ground state, Boltzmann resistivity and Eliashberg equations (4 atoms, 486 k-points, 18-point q-mesh, 9,216-point fine k- and q-mesh): 42 min on 60 vCPUs (Intel Xeon).", "Together these used 42 vCPU-hours."]}}